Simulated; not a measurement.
{"formula": "MnCr2S4", "space_group": "Fd-3m", "property": "surface energy and band edges", "of": {"face": "(1 1 0)", "terminations": ["S, with Cr at 0.16 Å beneath it as cut", "MnCrS2, with S at 1.63 Å beneath it as cut"]}, "method": {"name": "r²SCAN on a slab, with HSE06 for the band edges that are marked so", "program": "dft"}, "notes": ["The cut breaks 11.1 Cr–S (2.41 to 2.42 Å) and 2.8 Mn–S (2.38 Å) bonds per nm², for the two new faces together.", "The slab's two sides differ, so its energy and stress are their means, and any pair of numbers is in the order of the terminations.", "The slab is bare and stoichiometric. A learned potential (PET-OMat) chose its cut and starting positions, from which r²SCAN relaxed it, with its middle held.", "The remaining notes are on the crystal's structure and ground state.", "r²SCAN can choose the wrong magnetic order, or give one to a crystal that really has none."], "caution": "Some of these results are doubtful; see the notes after them.", "structure": {"origin_choice": 2, "cell": {"a": 10.104}, "sites": [["Mn", "8a", 0.125, 0.125, 0.125], ["Cr", "16d", 0.5, 0.5, 0.5], ["S", "32e", 0.2612, 0.2612, 0.2612]], "relaxed_in": "r²SCAN", "starting_structure": "a measured one from the Crystallography Open Database", "slab": {"atoms": 70, "thickness_A": 17.9, "surface_cell": {"a": 7.14, "b": 10.1, "gamma": 90.0}}}, "values": {"mean_surface_energy_J_per_m2": null, "ionisation_energy_eV": null, "electron_affinity_eV": null}, "ground_state": {"method": "r²SCAN", "program": "dft", "energy_above_hull_meV_per_atom": 0, "magnetic_order": "ferrimagnetic"}, "notes_on_the_results": {"notes": ["The slab, or the cell that it's set against, may not have kept the crystal's state of spins and orbitals, since the slab has under a quarter of that cell's gap. So its figures are unreliable, and none is given as a value.", "The remaining notes are on the crystal's structure and ground state.", "Without a U, the gap in r²SCAN of a compound with moments on an open d shell can be several times too narrow."], "on_the_method": {"known_error": "None applies, since it gives no value."}}, "run_times": {"this_property": ["The learned potential PET-OMat, first guess at the structure, which DFT may not use (14 atoms): 7 s on 4 vCPUs (Intel Xeon).", "The learned potential PET-OMat, screening and relaxations of candidate slabs, 4 runs: from 1.8 min (at most 96 atoms, 1 face) to 5.6 min (at most 96 atoms, 7 faces) on 16 vCPUs (AMD EPYC), summing to 13 min.", "r²SCAN single point, 24 runs (spin-polarised): from 26 s (42 atoms, 9 k-points, cell with vacuum) to 8.1 min (70 atoms, 48 k-points, cell with vacuum) on 16 vCPUs (AMD EPYC), summing to 64 min.", "r²SCAN single point, 5 runs (spin-polarised): from 22 s (14 atoms, 45 k-points) to 68 s (14 atoms, 120 k-points) on 4 vCPUs (AMD EPYC), summing to 3.4 min.", "r²SCAN single point (84 atoms, 40 k-points, spin-polarised, cell with vacuum): 4.7 min on 32 vCPUs (AMD EPYC).", "r²SCAN relaxation in a fixed cell, 10 runs (spin-polarised, cell with vacuum): from 63 s (42 atoms, 6 k-points, 5 steps) to 8.9 min (84 atoms, 18 k-points, 7 steps) on 16 vCPUs (AMD EPYC), summing to 41 min.", "r²SCAN single point with band energies, 2 runs (bands at 14 k-points, spin-polarised, cell with vacuum): 3.7 min (70 atoms, 12 k-points) and 11 min (112 atoms, 8 k-points) on 16 vCPUs (AMD EPYC).", "r²SCAN single point with band energies (14 atoms, 3×3×3 k-mesh, bands at 1 k-point, spin-polarised): 8 s on 4 vCPUs (AMD EPYC).", "HSE06 single point with band energies (14 atoms, 3×3×3 k-mesh, bands at 3 k-points, spin-polarised): 69 s on 16 vCPUs (AMD EPYC).", "HSE06 single point, 2 runs (6 k-points, spin-polarised, cell with vacuum): 1.8 h (56 atoms) and 4.6 h (84 atoms) on 32 vCPUs.", "HSE06 single point, 2 runs (42 atoms, 6 k-points, spin-polarised, cell with vacuum): 68 to 76 min each on 16 vCPUs (AMD EPYC).", "Together these used 282 vCPU-hours.", "These runs were for 6 cuts of its faces together."]}}